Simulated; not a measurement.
{"formula": "Y6As2TeSe3", "space_group": "C2/m", "property": "Bader charges", "method": {"name": "r²SCAN+rVV10, with Bader's analysis of the density", "program": "our DFT code", "known_error": "In our tests on over 100 crystals, our DFT code's and VASP's mean charges of an element differed by 0.01 e in the median, and by about 0.3 e at most, in perchlorates, where our DFT code's match a calculation with all the electrons."}, "notes": ["Sites are numbered by element in the order of the structure's list, and are given only where an element's atoms differ by 0.05 e or more.", "A Bader charge is not an oxidation state: in a salt it's usually smaller, and in an alloy it also counts how the atoms share the space.", "Our own script averages the atoms' charges, and gives any maximum of the density on a bond between two like atoms of a non-metal or metalloid to those atoms.", "Electrons between the atoms, as in an electride, count as an atom's unless the density has a maximum there.", "The values leave out spin–orbit coupling."], "values": {"mean_charges_e": {"Y": 1.72, "As": -2.03, "Te": -1.47, "Se": -1.6}, "charges_of_unlike_sites_e": {"Se1": -1.65, "Se2": -1.57}, "mean_basin_volumes_Å3": {"Y": 16.1, "As": 33.3, "Te": 37.7, "Se": 32.4}}, "structure": {"cell": {"a": 17.964, "b": 4.119, "c": 8.264, "beta": 102.87}, "sites": [["Y", "4i", 0.1706, 0, 0.5772], ["Y", "4i", 0.1747, 0, 0.1011], ["Y", "4i", 0.4937, 0, 0.728], ["As", "4i", 0.3327, 0, 0.6656], ["Te", "2a", 0, 0, 0], ["Se", "2c", 0, 0, 0.5], ["Se", "4i", 0.3379, 0, 0.1659]], "relaxed_in": "r²SCAN+rVV10", "starting_structure": "a calculated one from the Alexandria database"}, "ground_state": {"method": "r²SCAN+rVV10", "program": "our DFT code", "energy_above_hull_meV_per_atom": 26, "magnetic_order": "none"}, "run_times": {"this_property": ["Our DFT code, r²SCAN+rVV10 single point with Bader charges (12 atoms, 288 k-points): 20 s on 16 vCPUs (AMD EPYC)."]}}